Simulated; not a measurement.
{"fragment": "CH3C(CH2)CH3", "formula": "C4H8", "face": "HfN(100)", "about": "Part of a network of reactions for the thermal atomic layer deposition of HfN on itself. The slab was cut from the crystal at rev-vdW-DF2's lattice (a = 4.529 Å), and is 6.9 Å thick, with its lowest 50% of atoms held and Hf and N outermost. In rev-vdW-DF2 it had the lowest surface energy of 6 endings with the film's own formula, of 6 low-index faces that aren't polar, each in its smallest cell. In rev-vdW-DF2's tests of this slab with Cl, CO and an adatom, a finer k-mesh than the energies' moved an energy of adsorption by up to 0.02 eV (1.1%), a wider cell (where the site was the same) by 0.01 eV (0.6%), and more held layers by 0.07 eV (3.0%), where the percentages are of those energies' mean size. Its low work function can bring the program's warning of density in the vacuum, but 7.5 Å more vacuum moved the energies of NH₃, NH₂ and Br by at most 0.001 eV (0.1% of their binding). Vibrations are taken on a rigid slab, so by the reduced mass the stretch of a bond to one of its N, other than H's, can be a quarter or more too low.", "method": "Plane-wave PAW DFT. rev-vdW-DF2 made the structures and vibrations, from starts that learned potentials proposed, and r²SCAN+rVV10, optB88-vdW and RPBE are single points on those structures. optB88-vdW is close kin to rev-vdW-DF2, so their agreement shows little, and RPBE has no dispersion, so it binds large fragments too weakly. A star marks what is adsorbed. Each fragment is alone in its cell on a clean face, where a film that grows is crowded and rough. Energies are electronic, with no zero-point energy unless they say so. The slab is Hf40N40, with its lowest 40 atoms held, in a cell of 1.03 nm² by 25 Å, with a dipole correction. Its k-mesh is 2×2 shifted for structures and 3×3 for energies, which are extrapolated from a Gaussian smearing of 0.2 eV. Each energy had a search for lower electronic states. rev-vdW-DF2's also tested for a magnet, and the other methods have spin only where it found one. Free molecules and solids were relaxed in rev-vdW-DF2 too, in cells and meshes of their own, and each method has one cutoff for them and the slab. Atoms count as bonded within 1.22 times the sum of their covalent radii plus 0.1 Å, and hollows of different stacking aren't told apart. Wavenumbers are with the slab held still, so by the reduced mass the stretch of a bond to one of its atoms is too low, by up to about half where that atom is much the lighter.", "search": "The learned potential PET-MAD relaxed 112 starts, which were made by docking it at random sites. It then tried 64 changes to the lowest. Another learned potential relaxed 144 more starts. DFT relaxed 5 of the proposed structures.", "known_errors": ["Against 9 binding energies of H, O and small molecules on Ru, Rh and Ir, derived from measurements, the mean absolute error was 0.33 eV (29% of the mean size) in rev-vdW-DF2, 0.49 (43%) in r²SCAN+rVV10, 0.33 (29%) in optB88-vdW and 0.29 (25%) in RPBE. In rev-vdW-DF2, all of them were too strong. RPBE's error is mostly that of NH₃ and two alkanes, which it binds too weakly or not at all. In rev-vdW-DF2, 7 differences between them of over 0.2 eV (0.61 on average) were 25% off, and 100% had the right sign. So rev-vdW-DF2 missed our pass mark (0.2 eV and 25%, with differences under 50% off and 85% right in sign). Trends between faces are barely tested. No measured case had a halogen, a precursor or a large ligand, or was on Mo or a compound.", "A random 75 early fragments were searched again, about three times as hard and from another seed. In rev-vdW-DF2 that found a state over 0.1 eV lower (3% of a mean formation energy) in 6 of them, by at most 0.8 eV. The larger ones among them had had about 50 to 65 starts on PET-MAD, where later ones have 112."], "adsorption_energy_eV": {"reaction": "CH3C(CH2)CH3(g) → CH3C(CH2)CH3*", "rev-vdW-DF2": -0.9, "r²SCAN+rVV10": -1.37, "optB88-vdW": -1.1, "RPBE": -0.03, "range": "1.34 eV, 158% of their mean size (0.47 eV without RPBE)", "signs": "too near zero to tell"}, "formation_energy_eV": {"reaction": "4 CH4(g) → CH3C(CH2)CH3* + 4 H2(g)", "rev-vdW-DF2": 2.39, "r²SCAN+rVV10": 2.33, "optB88-vdW": 2.16, "RPBE": 3.65, "range": "1.49 eV, 57% of their mean size (0.23 eV without RPBE)", "signs": "agree"}, "desorption": {"about": "Whole, by detailed balance with an ideal gas, assuming that every collision sticks with no barrier, on 15 sites a nm². It may react sooner. The adsorbate's atoms vibrate harmonically on a rigid slab, with imaginary modes and those under 50 cm⁻¹ raised to that, which understates the entropy of what is loosely bound.", "°C": [200, 300, 400], "rev-vdW-DF2_zero_point_change_on_adsorbing_eV": -0.07, "free_energy_of_adsorption_at_10_Pa_eV": {"rev-vdW-DF2": [0.31, 0.57, 0.82], "r²SCAN+rVV10": [-0.17, 0.09, 0.35], "optB88-vdW": [0.1, 0.36, 0.62]}, "log10_rate_constant_per_s": {"rev-vdW-DF2": [7.3, 9.0, 10.1], "r²SCAN+rVV10": [2.3, 4.8, 6.6], "optB88-vdW": [5.1, 7.2, 8.6], "range": [5.0, 4.2, 3.5]}, "unbound_at_this_structure_or_too_weakly_bound_for_a_rate_in": ["RPBE"]}, "in_rev-vdW-DF2": {"bonded": "C to 1 Hf (×2)", "bonds_to_the_slab_Å": {"C1–Hf(s)": [2.29], "C4–Hf(s)": [2.34]}, "own_bonds_Å": {"C1–C4": 1.56, "C4–C5": 1.53, "C4–C9": 1.53}, "bader_charge_e": -1.12, "bader_charges_e": {"C1": -0.45, "C4": -0.31, "C5": 0.01, "C9": 0.01}, "work_function_eV": {"clean": 2.87, "with_it": 3.47}, "d_band_centre_of_the_bonded_atoms_when_clean_eV": 1.44, "largest_move_of_a_slab_atom_Å": 0.28, "wavenumbers_cm-1": "48 85 108 164 192 290 292 328 341 398 454 531 757 891 904 959 978 990 1079 1116 1157 1311 1329 1364 1400 1413 1427 1437 2805 2825 2840 2844 2855 2882 2924 2934", "poses_and_their_eV_above_it_on_the_structures_mesh": [["C to 1 Hf (×2)", 0.0], ["C to 2 Hf; C to 1 Hf", 0.07], ["C to 1 Hf (×2)", 0.13]], "structure_Å": "C1 0.00 0.00 2.29; H2 0.60 -0.80 2.77; H3 0.14 0.89 2.94; C4 -1.50 -0.42 2.25; C5 -1.70 -1.74 3.02; H6 -1.38 -1.65 4.08; H7 -2.76 -2.07 3.03; H8 -1.09 -2.56 2.59; C9 -2.36 0.66 2.91; H10 -2.24 1.64 2.39; H11 -3.44 0.41 2.91; H12 -2.06 0.85 3.96; Hf(s) 0.73 0.26 0.13; Hf(s) -2.29 -0.75 0.07"}, "run_times": ["a search for a fragment's poses with the learned potential PET-MAD (92 atoms): 502 s on 16 vCPUs (Intel Xeon).", "relaxations with a learned potential, and not DFT (92 atoms): 15 s on one shared H100.", "rev-vdW-DF2 relaxation of a slab, 6 runs (80 to 92 atoms): 41 to 565 s each on 16 vCPUs (AMD EPYC, Intel Xeon).", "rev-vdW-DF2 single point on a slab, with a search for lower electronic states, 4 runs (80 to 92 atoms): 50 to 641 s each on 16 vCPUs (AMD EPYC, Intel Xeon).", "r²SCAN+rVV10 single point on a slab, with a search for lower electronic states, 2 runs (80 to 92 atoms): 185 to 378 s each on 16 vCPUs (AMD EPYC).", "optB88-vdW single point on a slab, with a search for lower electronic states, 2 runs (80 to 92 atoms): 68 to 72 s each on 16 vCPUs (AMD EPYC).", "RPBE single point on a slab, with a search for lower electronic states, 2 runs (80 to 92 atoms): 60 to 132 s each on 16 vCPUs (AMD EPYC, Intel Xeon).", "rev-vdW-DF2 force constants of an adsorbate by finite differences in the DFT code, 2 runs (92 atoms): 751 to 1,218 s each on 16 vCPUs (Intel Xeon)."]}